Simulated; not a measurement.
{"formula": "In2Te5", "space_group": "Cc", "property": "large polarons", "method": {"name": "r²SCAN+rVV10, by Fröhlich's model and Feynman's solution of it, from the band masses, the Born charges and the vibrations at Γ, with the response to a field in r²SCAN", "program": "dft", "known_error": "In our tests on six simple semiconductors and halides, the electrons' coupling lay within 20% of the value that follows from measurements in five (listed by Devreese, arXiv:cond-mat/0004497) and was half of it in CuCl (whose measured phonon we took from memory), and holes, edges of d or f bands and compounds of Pb, Bi or Po weren't tested."}, "notes": ["Spin–orbit coupling is left out. Where the edge is made of the p, d or f levels of In or Te, it can change a mass severalfold, and the other values change with the mass.", "Masses are in electron masses, at the polar phonons' energy from each band edge, and α is the Fröhlich coupling. The model leaves out short-range forces, which can trap a carrier whatever its α.", "Here k is in the reciprocal vectors of the cell that is given.", "The remaining notes are on the crystal's structure and ground state.", "Without spin–orbit coupling, a narrow gap in r²SCAN+rVV10 of a compound of Sb, Te, Hg or Tl can be too wide as well as too narrow."], "caution": "Some of these results are doubtful; see the notes after them.", "values": {"electron_frohlich_coupling": null, "electron_polaron_binding_meV": null, "electron_polaron_mass_m_e": null, "hole_frohlich_coupling": null, "hole_polaron_binding_meV": null, "hole_polaron_mass_m_e": null, "mean_longitudinal_polar_phonon_meV": null}, "structure": {"cell": {"a": 4.338, "b": 16.612, "c": 13.643, "beta": 91.4}, "sites": [["In", "4a", 0, 0.0025, 0], ["In", "4a", 0.0141, 0.3848, 0.1695], ["Te", "4a", 0.0149, 0.0099, 0.7114], ["Te", "4a", 0.0264, 0.3064, 0.5896], ["Te", "4a", 0.4625, 0.3408, 0.4364], ["Te", "4a", 0.4863, 0.2699, 0.7405], ["Te", "4a", 0.4949, 0.1026, 0.4582]], "relaxed_in": "r²SCAN+rVV10", "starting_structure": "a calculated one from the Materials Project"}, "ground_state": {"method": "r²SCAN+rVV10", "program": "dft", "energy_above_hull_meV_per_atom": 0, "magnetic_order": "none"}, "notes_on_the_results": {"notes": ["A polar vibration is so soft that the coupling depends on small errors in the forces. The lowest polar one lies at 18 cm⁻¹, and its kinetic energy is 64% Te and 36% In.", "ε∞ is 11.80 and ε₀ is 34.5, and 1/ε∞ − 1/ε₀, as a mean over directions, is 0.0460. The longitudinal polar modes that screen most lie between 7 and 20 meV. Of all this, only ε∞ counts as a value.", "Electrons, at a point near k = (0.01, 0, 0.32): the conductivity mass is 0.33, and α uses ⟨√m⟩² = 0.39. Summed over the polar modes, α is 0.96, and with a mean phonon of 12 meV the length √(ħ/2mω) is 28.7 Å. The polaron is bound by 11.5 meV, and its mass is 0.41. With the band's anisotropy, the coupling is taken to add to the polaron's mass as α = 1.30 would in a round band. By direction and band, the masses run from about 0.17 to 1.4 or more, so one mass stands for them only roughly. None of these numbers for the electrons counts as a value, since they rest on that soft vibration.", "Holes, at a point near k = (0.22, 0.04, 0.08): the conductivity mass is 0.41, and α uses ⟨√m⟩² = 0.56. Summed over the polar modes, α is 1.14, and with a mean phonon of 12 meV the length √(ħ/2mω) is 23.8 Å. The polaron is bound by 13.8 meV, and its mass is 0.57. With the band's anisotropy, the coupling is taken to add to the polaron's mass as α = 1.79 would in a round band. By direction and band, the masses run from about 0.17 to 4.5 or more, so one mass stands for them only roughly. None of these numbers for the holes counts as a value, since they rest on that soft vibration, and since in r²SCAN+rVV10 another valley, or a flat stretch of the band, lies within 0.05 eV of their edge, and the model leaves that out.", "The lowest vibration at Γ, at 18 cm⁻¹, is too near zero to tell whether the crystal would distort.", "With so narrow a calculated gap, ε∞ and a light band's mass can be far off, and the polarons' values with them."]}, "run_times": {"this_property": ["r²SCAN+rVV10 finite-difference Γ-point phonons with their ground state, 2 runs (14 atoms): 30 min (81 k-points) and 63 min (180 k-points) on 16 vCPUs (AMD EPYC).", "r²SCAN DFPT permittivity and Born charges with their ground state (14 atoms, 81 k-points, 864-point k-mesh for the field's response in a reduced basis): 17 min on 32 vCPUs (Intel Xeon).", "r²SCAN+rVV10 single point with band energies, 4 runs (14 atoms, 24 k-points): from 17 s (bands at 22 k-points) to 2.0 min (bands at 393 k-points) on 16 vCPUs (AMD EPYC), summing to 4.0 min.", "r²SCAN+rVV10 single point with band energies (14 atoms, 24 k-points, bands at 1 k-point): 31 s on 4 vCPUs (AMD EPYC).", "Together these used 35 vCPU-hours."]}}